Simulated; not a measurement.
{"formula": "Sr2Pd4In5", "space_group": "Fmmm", "property": "optical response and colour of a metal", "method": {"name": "r²SCAN", "program": "dft", "known_error": "In our tests on 21 metals, its reflectance near 633 nm missed the measured one by 4 percentage points in the median, but by 19 to 28 in copper, TiN and AuAl₂, and in an earlier test by 38 in VN."}, "notes": ["The spectrum is that of independent particles, without local fields or spin–orbit coupling. The free electrons' damping isn't calculated, but taken as 0.1 eV. The transitions between bands are smeared by 0.1 eV, and their lifetimes, which would smooth peaks and dips, are left out.", "A reflectance is a flat surface's at normal incidence, and the colour is that of its mirror reflection in daylight. They and ε are means over polarisations. The film is free-standing and has that mean ε, and the sunlight is AM1.5G. The sphere is far smaller than the wavelength, and a value for a range is a mean over photon energy.", "The lowest plasmon is taken as the first energy at which ε₁ rises through zero with an ε₂ under 2, or under 5 if that zero is sharp. The strongest peak of energy loss can lie far higher. Over 8 eV ε₁ often grazes zero, so the plasmon can be many eV wide, and another zero could have counted. Its energy hasn't been tested against measurement."], "caution": "The crystal's structure or ground state is in some doubt; see the notes after the results.", "values": {"unscreened_plasma_energy_of_free_electrons_eV": 4.48, "least_unscreened_plasma_energy_over_polarisations_eV": 3.92, "polarisation_of_plasmon_and_onset": "along c", "lowest_plasmon_eV": 10.89, "interband_onset_eV": null, "reflectance_percent": {"450 nm": 47, "550 nm": 57, "633 nm": 61, "650 nm": 62}, "permittivity_at_633_nm": {"ε1": -7.5, "ε2": 11}, "interband_ε2": {"0.5 eV": 91, "0.75 eV": 39, "1 eV": 22, "1.25 eV": 16, "1.5 eV": 16, "2 eV": 11, "3 eV": 6.9, "5 eV": 4.7}, "plasmonic_quality_−ε1/ε2_at_633_nm": 0.67, "colour_CIELAB": {"L*": 80, "a*": 2, "b*": 9, "C*": 9}, "sunlight_absorbed_by_an_opaque_piece_percent": 35, "daylight_through_a_10_nm_film_percent": 41, "width_of_hyperbolic_range_eV": 0.0, "absorption_of_a_small_sphere_in_water_um2_per_um3": {"400 to 700 nm": 29, "700 to 1350 nm": 6.1}, "mean_interband_ε2_from_800_to_2500_nm": 31}, "structure": {"cell": {"a": 6.018, "b": 10.297, "c": 16.767}, "sites": [["Sr", "8i", 0, 0, 0.3626], ["Pd", "16m", 0, 0.1527, 0.1301], ["In", "4a", 0, 0, 0], ["In", "8e", 0.25, 0.25, 0], ["In", "8f", 0.25, 0.25, 0.25]], "relaxed_in": "r²SCAN", "starting_structure": "a calculated one from the Alexandria database"}, "ground_state": {"method": "r²SCAN", "program": "dft", "energy_above_hull_meV_per_atom": 100, "magnetic_order": "none"}, "notes_on_the_results": {"notes": ["The free electrons' plasma energy is 4.48 eV (4.6 along a, 3.9 along b and 4.9 along c). The plasmon is given for light polarised along c, where the crystal conducts best. With the transitions between bands, the lowest plasmon lies at 10.89 eV, where that polarisation's ε₁ rises through zero and ε₂, with the free electrons' part, is 1.0.", "For light polarised along c, the ε₂ of the transitions between bands is already over 1 at 0.3 eV, the lowest energy that is looked at, so no onset is given. A clear window, in which it stays under 1 just above the plasmon, is looked for only where the plasmon lies under 5 eV.", "At 633 nm, by axis, ε is −7.1 + 13i along a, −5.1 + 9.6i along b and −10 + 11i along c. Depending on the polarisation, it reflects 60% along a, 56% along b and 68% along c, a contrast of 12 points.", "The absorption of a small sphere of it in water has no strong, clear peak between 0.5 and 5 eV, but rises to 89 μm² per μm³ by 5 eV. The sphere's plasmon needs ε₁ near −3.5 and a small ε₂.", "From 3.02 eV to 3.89 eV, ε₁ is negative for one polarisation and positive for another, and that is the widest of several such stretches. But to count as hyperbolic it has to be larger in size than ε₂ in both, and no such range is 0.05 eV wide. Within that stretch it comes nearest at 3.28 eV, where ε is −2.8 + 7.7i along a, 1.2 + 6.5i along b and −1.8 + 6.6i along c.", "The remaining notes are on the crystal's structure and ground state.", "Another structure of this formula, one built by analogy in space group P2_1/m, lies 82 meV per atom below the crystal."]}, "run_times": {"this_property": ["r²SCAN single point with independent-particle optics (11 atoms, 240 k-points, 120-point k-mesh for the optics, 183 bands, k·p interpolation between the k-points): 3.9 min on 4 vCPUs (Intel Xeon)."]}}